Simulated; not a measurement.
{"formula": "CdTe", "space_group": "F-43m", "property": "a dopant's or impurity's charge states, levels and formation energy", "of": {"defect": "Ba on Cd's site"}, "series": ["Guests on Cd's site in CdTe (F-43m)", "Ba on Cd's site in different crystals"], "results": {"r²SCAN+rVV10": {"method": {"name": "r²SCAN+rVV10 supercell at one k-point, searched from several starting structures in PBEsol, corrected for its size, and set against HSE06's band edges, with the energies of the states that are stable or nearly so from a larger supercell of 128 atoms at four k-points", "program": "VASP 6.6.1 for the supercells and the alignment of the band edges, and our DFT code for the host's permittivities, gap in HSE06 and competing phases, with our own scripts for the search, the relaxations and the size correction", "known_error": "As it's run here, against 16 measured levels of s and p elements on a site (12 in Si or Ge), this method was 0.09 eV off on average, or 7% of the gap (34% at worst), where guessing mid-gap is 31% off. That passed our mark. It gave no value for 2 more. The tests of the method as it's run here weren't blind: the calculation, and our rules for which values count, were refined after results on those cases had been seen, though nothing was fitted to them. Localised holes have come out as much as 0.8 eV too deep, which for Zn in Ga₂O₃ was 108% of the measured depth. Formation energies were checked only for 8 interstitial 3d metals in Si, and were 0.43 eV (16%) from measured ones on average, and mostly too low.", "formation_energies": "They are VASP's, all lowered by 0.02 eV, which is our DFT code's difference from it on single points at a charge of 0, each with its own elements. That is because VASP's PAW files here are lighter."}, "values": {"host_band_gap_in_HSE06_eV": 1.57, "stable_charges": [1, 0], "transition_levels": [{"charges": "+1/0", "rests_on": "the carrier's orbital in the distorted cell without it, which avoids self-interaction", "above_valence_band_eV": 0.12, "below_conduction_band_eV": 1.45}], "formation_energy_with_fermi_level_at_valence_band_top_eV": {"+1": 1.37, "0": 1.49}, "formation_energy_with_fermi_level_in_mid_gap_eV": 1.49, "growth_for_these_energies": {"favours_the_defect": "most", "chemical_potentials_from_elements_at_0_K_eV": {"Ba": -3.2, "Cd": 0.0}, "in_equilibrium_with": ["solid Ba₂CdTe₃ from the Materials Project"]}, "unpaired_electrons": {"+1": 1, "0": 0}}, "bader_charges": {"method": "Bader's partition of r²SCAN+rVV10's density in our DFT code, on VASP's structures and spins, in units of e. They are usually much smaller than formal charges.", "by_the_cell's_charge": {"0": {"guest": 1.36, "atom_that_it_replaces": 0.61, "nearest_neighbours": [{"element": "Cd", "count": 3, "mean_charge": 0.57, "in_the_perfect_crystal": 0.61}, {"element": "Te", "count": 6, "mean_charge": -0.72, "in_the_perfect_crystal": -0.61}]}}}, "second_code": {"method": "Our DFT code repeated the stable states in r²SCAN+rVV10 as single points on VASP's structures and spins, with its own PAW files and its own energies of the elements. It then searched each for a lower electronic state, with the spin free and the atoms held. The structures, the band edges, any change in a larger supercell and any hydrogen-like estimate are taken from the first calculation, so those aren't checked. For a localised carrier only the closed shell at its structure was repeated, since its energy is taken from that.", "levels_above_valence_band": {"(+1/0)": {"VASP_eV": 0.12, "dft_eV": 0.11, "difference_as_percent_of_the_gap": -0.5}}, "formation_energy_from_the_elements_in_mid_gap": {"VASP_eV": -1.69, "dft_eV": -1.71, "difference_as_percent": -1.2}, "search_by_charge": {"0": "It found no state more than 0.05 eV lower."}}}, "HSE06": {"method": {"name": "HSE06 supercell at one k-point, with the atoms relaxed from where r²SCAN+rVV10 left them after a search in PBEsol, and corrected for its size, with r²SCAN+rVV10's changes of energy in a larger supercell of 128 atoms at four k-points", "program": "Our DFT code, after the semilocal runs in VASP 6.6.1, with our own scripts for the search, the relaxations and the size correction", "known_error": "As it's run here, against 18 measured levels of s and p elements on a site (13 in Si or Ge), this method was 0.08 eV off on average, or 9% of the gap (36% at worst), and mostly too high, where guessing mid-gap is 32% off. That passed our mark. The tests of the method as it's run here weren't blind: the calculation, and our rules for which values count, were refined after results on those cases had been seen, though nothing was fitted to them. It usually binds a localised hole less deeply than the study in r²SCAN does."}, "values": {"host_band_gap_eV": 1.57, "stable_charges": [0], "transition_levels": []}}, "DD-RSH-CAM": {"method": {"name": "DD-RSH-CAM supercell at one k-point, with the atoms relaxed from where r²SCAN+rVV10 left them after a search in PBEsol, and corrected for its size, with r²SCAN+rVV10's changes of energy in a larger supercell of 128 atoms at four k-points", "program": "Our DFT code, after the semilocal runs in VASP 6.6.1, with our own scripts for the search, the relaxations and the size correction", "known_error": "As it's run here, against 16 measured levels of s and p elements on a site (13 in Si or Ge), this method was 0.10 eV off on average, or 10% of the gap (42% at worst), and mostly too high, where guessing mid-gap is 31% off. That passed our mark. It gave no value for 2 more. The tests of the method as it's run here weren't blind: the calculation, and our rules for which values count, were refined after results on those cases had been seen, though nothing was fitted to them. Localised holes have come out over 1 eV too deep, which for Li in MgO is over 150% of the measured depth."}, "values": {"host_band_gap_eV": 1.96, "stable_charges": [2, 0], "further_charges_may_be_stable": true, "transition_levels": [{"charges": "+2/0", "above_valence_band_eV": 0.18, "below_conduction_band_eV": 1.78}]}}}, "agreement": "The functionals r²SCAN+rVV10, HSE06 and DD-RSH-CAM disagree on whether this defect can turn positive (a donor level): in r²SCAN+rVV10 it is stable at a charge of +1 and 0; in HSE06 at 0; in DD-RSH-CAM at +2 and 0. A level counts here however deep it is, and needn't dope the crystal. Further charges may be stable in DD-RSH-CAM. No level has a value in two of them. These results aren't independent: the hybrids start from r²SCAN+rVV10's structures and spins, or from each other's, and try no other charge, and r²SCAN+rVV10 takes HSE06's band edges.", "formation_energy_from_the_elements_in_mid_gap": {"about": "The guest comes from its element at 0 K, and any atom that it replaces returns to its own, so no compound limits their chemical potentials. The Fermi level is in the middle of HSE06's gap, and each method has its own lowest charge there. The elements have r²SCAN's structures and magnetic orders in each method, but for weak moments and moves worth under 0.05 eV, and any change that r²SCAN found in a larger supercell is added in each. Unless it's noted otherwise, the r²SCAN and rev-vdW-DF2 values are VASP's, shifted by our DFT code's difference from it on single points in r²SCAN. The HSE06 value comes from the same code and supercells as its levels, with no dispersion forces. The rev-vdW-DF2 value comes from single points in VASP on r²SCAN's structures and spins, at each charge within 0.5 eV of the lowest in r²SCAN. HSE06's and rev-vdW-DF2's formation energies haven't been checked against measurements.", "r²SCAN+rVV10": {"program": "VASP, shifted towards our DFT code", "charge": 0, "energy_eV": -1.71}, "HSE06": {"program": "our DFT code", "charge": 0, "energy_eV": -1.31, "by_charge_with_fermi_level_at_valence_band_top_eV": {"0": -1.31}}, "rev-vdW-DF2": {"program": "VASP, shifted towards our DFT code", "charge": 0, "energy_eV": -1.56}, "agreement": {"on_the_sign": "they agree", "spread_eV": 0.4, "spread_as_percent_of_the_mean_size": 26}}, "explaining_quantities": {"about": "These are for the first supercell, and the charges that came out stable, except those whose energy is only an estimate. Each functional relaxes from the last one's structure, and stops once it's predicted to gain under 8 meV more (16 in r²SCAN, after its first step), so distances may be a few hundredths of an Å off its own minimum, or still the last one's. One k-point can split bonds that should be equal, by as much as 6% for a soft centre in a narrow gap, and so a splitting of that size doesn't show a real distortion. A guest's move off its site may be false too. Orbitals are Kohn–Sham ones at the supercell's one k-point, which misses the band edges, and count from that functional's own valence-band top with no correction for the cell's charge, so they aren't transition levels. The nearest atoms needn't all be bonded.", "host_band_edges_on_r²SCAN+rVV10's_structure_with_the_mean_potentials_aligned": {"r²SCAN+rVV10": {"valence_band_top_eV": 0.0, "conduction_band_bottom_eV": 1.17}, "HSE06": {"valence_band_top_eV": -0.25, "conduction_band_bottom_eV": 1.32}}, "host_static_permittivity_in_r²SCAN_principal_values": [10.4, 10.4, 10.4], "r²SCAN+rVV10": {"moments_and_shares": "within VASP's atomic spheres", "nearest_atoms_of_the_replaced_atom_Å": {"Te": [2.81, 2.82, 2.83, 2.83]}, "by_charge": {"+1": {"nearest_atoms_Å": {"Te": [3.25, 3.25, 3.39, 3.44, 3.85, 3.99], "Cd": [3.98, 3.98]}, "guest_off_its_site_Å": 1.34, "largest_move_of_a_host_atom_Å": 0.93, "percent_of_the_trapped_carrier_on_the_guest": 4}, "0": {"nearest_atoms_Å": {"Te": [3.21, 3.21, 3.21, 3.76, 3.86, 3.91, 3.93], "Cd": [3.66, 3.66, 3.7]}, "guest_off_its_site_Å": 1.7, "largest_move_of_a_host_atom_Å": 0.76, "the_cell's_moment_μB": 0, "highest_filled_orbital": {"eV": 0.03, "percent_on_the_guest": 2}, "lowest_empty_orbital": {"eV": 2.07, "percent_on_the_guest": 0}}}}, "HSE06": {"moments_and_shares": "Hirshfeld's and Voronoi's, in our DFT code", "nearest_atoms_of_the_replaced_atom_Å": {"Te": [2.81, 2.82, 2.83, 2.83]}, "by_charge": {"0": {"nearest_atoms_Å": {"Te": [3.17, 3.17, 3.18, 3.78, 3.87, 3.93, 3.95], "Cd": [3.68, 3.68, 3.72]}, "guest_off_its_site_Å": 1.66, "largest_move_of_a_host_atom_Å": 0.69, "the_cell's_moment_μB": 0, "highest_filled_orbital": {"eV": -0.03, "percent_on_the_guest": 3}, "lowest_empty_orbital": {"eV": 2.53, "percent_on_the_guest": 1}}}}, "DD-RSH-CAM": {"moments_and_shares": "Hirshfeld's and Voronoi's, in our DFT code", "nearest_atoms_of_the_replaced_atom_Å": {"Te": [2.81, 2.82, 2.83, 2.83]}, "by_charge": {"+2": {"nearest_atoms_Å": {"Te": [3.42, 3.43, 3.61, 3.63, 3.64, 3.66], "Cd": [4.02, 4.03, 4.05, 4.05]}, "guest_off_its_site_Å": 1.49, "largest_move_of_a_host_atom_Å": 1.36, "the_cell's_moment_μB": 0, "highest_filled_orbital": {"eV": -0.1, "percent_on_the_guest": 0}, "lowest_empty_orbital": {"eV": 1.59, "percent_on_the_guest": 5}}, "0": {"nearest_atoms_Å": {"Te": [3.19, 3.19, 3.19, 3.74, 3.86, 3.91, 3.93], "Cd": [3.68, 3.69, 3.72]}, "guest_off_its_site_Å": 1.67, "largest_move_of_a_host_atom_Å": 0.74, "the_cell's_moment_μB": 0, "highest_filled_orbital": {"eV": 0.0, "percent_on_the_guest": 4}, "lowest_empty_orbital": {"eV": 2.91, "percent_on_the_guest": 1}}}}}, "structure": {"host": {"relaxed_in": "r²SCAN+rVV10", "relaxed_by": "our DFT code", "cell": {"a": 6.517}, "sites": [["Cd", "4a", 0, 0, 0], ["Te", "4c", 0.25, 0.25, 0.25]], "starting_structure": "a measured one from the Crystallography Open Database"}, "defect_in_r²SCAN+rVV10": {"supercell_vectors_Å": [[9.775, 0.0, -9.775], [0.0, 9.775, -9.775], [9.775, 9.775, 0.0]], "the_16_nearest_atoms_from_the_guest_by_charge_Å": {"+1": [["Te", -2.17, -0.57, 2.35], ["Te", 2.36, -0.58, -2.17], ["Te", -1.39, 2.77, -1.39], ["Te", 1.51, 2.69, 1.51], ["Te", -1.44, -3.27, -1.44], ["Cd", -3.44, -1.98, 0.2], ["Cd", 0.2, -1.99, -3.44], ["Te", 1.64, -3.25, 1.64], ["Cd", 0.0, -1.95, 3.62], ["Cd", 3.62, -1.95, 0.01], ["Cd", -3.13, 1.43, -3.12], ["Cd", 3.27, 1.41, 3.27], ["Te", -1.51, -0.24, -4.8], ["Te", -4.8, -0.24, -1.51], ["Cd", 0.11, -5.09, 0.11], ["Cd", 3.53, 1.73, -3.33]], "0": [["Te", -0.94, -0.88, 2.94], ["Te", 2.94, -0.86, -0.95], ["Te", -0.87, 2.96, -0.89], ["Cd", -2.5, -2.41, 1.14], ["Cd", 1.16, -2.4, -2.51], ["Cd", -2.45, 1.24, -2.47], ["Te", 2.15, 2.22, 2.13], ["Te", -0.63, -3.75, -0.65], ["Te", -3.81, -0.57, -0.64], ["Te", -0.62, -0.56, -3.84], ["Cd", 1.02, -2.31, 4.32], ["Cd", 4.35, -2.3, 0.98], ["Cd", -2.36, 1.09, 4.31], ["Cd", 4.33, 1.09, -2.39], ["Cd", -2.35, 4.4, 0.99], ["Cd", 1.02, 4.39, -2.37]]}}}, "notes": {"on all the methods": ["Charges from +2 to −2 were calculated, in a supercell of 54 atoms whose images lie 13.8 Å apart. There, at one mean-value k-point, away from Γ, VASP relaxed 60 defect structures with PBEsol, and then, with r²SCAN+rVV10, the best at each charge that the defect held. A relaxation stops, often at its first step in the second functional, once it is predicted to gain under 4 meV more in the first or 8 meV in the second (16 after its first step), and that gain is counted. One that runs out of steps may have up to 50 meV left. The size correction (after Kumagai and Oba) uses a static permittivity of 10.4. Of the structures in PBEsol, 36 began from random distortions, at charges of +2, +1 and 0, and seven of these came to no usable end. Where PBEsol left other forms near the best there, the lowest few were relaxed in r²SCAN+rVV10 too. Last, six in PBEsol began from the best structure of a nearby charge. That stage found no clearly lower state that is counted. Since the first supercell's size can decide between close structures, two more of them, at a charge of 0, were relaxed in r²SCAN+rVV10 in a larger one too. No clearly lower state came of that.", "An electron that might trap itself beside it wasn't sought.", "Only the nearest neighbours are listed, so longer bonds may be left out.", "Every value leaves out spin–orbit coupling, which in r²SCAN+rVV10 narrows the host's gap by 0.26 eV (22%).", "The host was relaxed with its symmetry kept. On a coarser k-mesh that both codes took, VASP's gap with the supercell's PAW files differs from our DFT code's in HSE06 by −0.092 eV (−5.8%), and in DD-RSH-CAM by −0.060 eV (−3.1%). The conduction-band bottom is set by our DFT code's gap, so depths below it from VASP's cells would change by as much against VASP's own.", "DD-RSH-CAM's share of exact exchange comes from the electronic permittivity in r²SCAN, and wasn't made self-consistent. Fitted to the screening in the random-phase approximation on r²SCAN's bands, its inverse range is 1.14 Å⁻¹.", "The search can still miss a lower structure. In 91 settled defects of a random sample, twelve further random starting structures at each charge that they held lowered the least energy at some Fermi level by over 0.1 eV in 11, in r²SCAN's first supercell. The median of those falls was 0.4 eV (17% of the gap), and the largest 1.9 eV. Counting unstable charges too, 27 of 424 states fell by over 0.1 eV. This record's values include no such further random structures.", "To scale any error here, 0.1 eV is 6.3% of this crystal's gap in HSE06. The tests and other runs of ours that the methods' notes cite mostly used earlier builds of the programs."], "on r²SCAN+rVV10": ["Aligned by the mean electrostatic potential, HSE06's valence-band top lies 0.25 eV below r²SCAN+rVV10's, and its conduction-band bottom 0.15 eV above r²SCAN+rVV10's, whose gap is 1.17 eV with the supercell's settings. Unless it is said below, a deep level stays put while those edges move, so its depth changes by that edge's shift.", "With r²SCAN+rVV10, VASP also relaxed the states that are stable or nearly so in a larger supercell, of 128 atoms whose images lie 18.4 Å apart, and corrected them likewise. That changed their energies by +0.39 eV at +2, +0.26 eV at +1, +0.34 eV at +1 with the hole trapped and +0.06 eV at 0. In that cell they and the perfect crystal were last relaxed with four k-points in place of one, which by itself changed their energies by up to 0.02 eV, except that a state with a trapped or a widely spread carrier kept one, and takes that change from a state without it. The results include those changes, while the structures are the first cell's. Any other charge takes the change of the nearest one that was repeated without a trapped carrier. Counting from the valence-band top, the first cell alone gave (+1/0) at 0.41 eV. A still larger cell might move (+1/0) by up to as much again, either way.", "At the level (+1/0) the hole is localised on a pair of Te that were 4.16 Å apart. Its energy is taken from the orbital that it empties, in the distorted cell with that orbital filled, since r²SCAN would spread it out, and moves with the valence-band top from r²SCAN to HSE06.", "At a charge of 0, it has 6 Te at 3.21 to 3.91 Å and 3 Cd at 3.66 to 3.70 Å, where Cd had 4 Te at 2.82 Å, and lies 1.7 Å off the site, and one Te atom has moved 0.8 Å towards the defect's site. At a charge of +1 the defect has the localised hole. It is shared by two Te, which close from 4.16 to 3.72 Å and hold 28% and 25% of its orbital. Farther out, one Ba at 7.04 Å moves most, by 1.23 Å.", "These further numbers aren't settled. The distortion that traps the hole costs 0.57 eV, so that its light would peak at 0.88 eV.", "The supercell's shape and volume were held, and the strain around this Ba reaches its images, so the formation energies may be too high or too low.", "At a charge of +1 the hole is no deeper than so loose a carrier can come out too deep, so it may not be localised at all. In GaN, two holes that spread as far over their neighbours as this one still came out about 0.2 eV too deep, or 6% of its gap, in the larger supercell.", "The chemical potentials rest on energies at 0 K in r²SCAN+rVV10, by our DFT code, of the elements, the host and any competing phases, each relaxed within its symmetry and searched for lower magnetic states in small cells. Those phases were picked from lists of known and predicted crystals by earlier calculations and learned potentials' estimates, so one may have been missed. Unmeasured cells that seem to be only the host with a little of the guest weren't counted.", "The formation energy depends only on the difference between the two chemical potentials, and other pairs may give the same."], "on HSE06": ["Our DFT code then relaxed the perfect cell and four of the defect's structures in HSE06, on the same lattice but without dispersion forces. The perfect cell's atoms hardly moved. The valence-band top is the perfect cell's highest level, moved by HSE06's step from its k-point to the true top, and the gap of 1.6 eV is HSE06's by our DFT code.", "At each structure's end our DFT code searched for a lower electronic state, with the net spin free. The atoms were held in that search, so it can miss a state that is lower only once they have moved. For the states that count it found none more than 0.03 eV lower.", "With r²SCAN+rVV10, VASP also relaxed the states that are stable or nearly so in a larger supercell, of 128 atoms whose images lie 18.4 Å apart, and corrected them likewise. That changed their energies by +0.39 eV at +2, +0.34 eV at +1 and +0.06 eV at 0. In that cell they and the perfect crystal were last relaxed with four k-points in place of one, which by itself changed their energies by up to 0.02 eV, except that a state with a trapped or a widely spread carrier kept one, and takes that change from a state without it. HSE06 wasn't run in that cell, and its energies at those charges are given the same changes. A still larger cell might move a level by up to as much again, either way. Any other charge takes the change of the nearest one that was repeated without a trapped carrier. Where its own hole is spread and not trapped, that state takes the change of the one without it.", "The defect is neutral at every Fermi level, with no level found in the gap. No positive state was found to be stable in the gap (though +2 misses by only 0.01 eV). No negative state was found to be stable in the gap.", "Counting from the valence-band top, the study from r²SCAN+rVV10's energies, in the same gap, has (+1/0) at 0.12 eV. That study's energy at a charge of +1 isn't plain r²SCAN's, whose self-interaction tends to spread a carrier. The trapped hole's energy is taken from its orbital, as calculated in the same structure without that carrier.", "At a charge of 0, it has 4 Te at 3.17 to 3.78 Å and 3 Cd at 3.68 to 3.72 Å, where Cd had 4 Te at 2.82 Å, and lies 1.7 Å off the site.", "At a charge of +2 it can rearrange, but the best such structure that was found misses being stable by 0.01 eV where it comes nearest: it has 6 Te at 3.42 to 3.70 Å and 4 Cd at 4.05 Å, where Cd had 4 Te at 2.82 Å, and lies 1.4 Å off the site, and 2 Te atoms have moved 1.3 Å away from the defect's site, and two Te have formed a bond of 3.28 Å.", "The defect's own relaxation in HSE06 gained 0.06 eV at +2, 0.01 eV at +1 and 0.01 eV at 0."], "on DD-RSH-CAM": ["Our DFT code then relaxed the perfect cell and four of the defect's structures in DD-RSH-CAM, on the same lattice but without dispersion forces. The perfect cell's atoms hardly moved. The valence-band top is the perfect cell's highest level, moved by DD-RSH-CAM's step from its k-point to the true top, and the gap of 2.0 eV is DD-RSH-CAM's by our DFT code. DD-RSH-CAM's share of exact exchange falls from 100% at short range to 13% at long range, which is the inverse of the crystal's electronic permittivity, and is half way between at 0.4 Å.", "At each structure's end our DFT code searched for a lower electronic state, with the net spin free. The atoms were held in that search, so it can miss a state that is lower only once they have moved. For the states that count it found none more than 0.03 eV lower.", "With r²SCAN+rVV10, VASP also relaxed the states that are stable or nearly so in a larger supercell, of 128 atoms whose images lie 18.4 Å apart, and corrected them likewise. That changed their energies by +0.39 eV at +2, +0.34 eV at +1 and +0.06 eV at 0. In that cell they and the perfect crystal were last relaxed with four k-points in place of one, which by itself changed their energies by up to 0.02 eV, except that a state with a trapped or a widely spread carrier kept one, and takes that change from a state without it. DD-RSH-CAM wasn't run in that cell, and its energies at those charges are given the same changes. A still larger cell might move a level by up to as much again, either way. Any other charge takes the change of the nearest one that was repeated without a trapped carrier. Where its own hole is spread and not trapped, that state takes the change of the one without it.", "As the Fermi level rises through the gap, the defect's charge goes from +2 to 0. (+2/0) lies 0.18 eV above the valence-band top and 1.78 eV below the conduction-band bottom. It takes more than one electron at once, but there the charge +1 lies 0.08 eV higher, so near that a negative U isn't shown. No negative state was found to be stable in the gap.", "Counting from the valence-band top, the study from r²SCAN+rVV10's energies, in HSE06's gap of 1.6 eV, has (+1/0) at 0.12 eV. That puts (+1/0) 1.45 eV below HSE06's conduction-band bottom. That study's energy at a charge of +1 isn't plain r²SCAN's, whose self-interaction tends to spread a carrier. The trapped hole's energy is taken from its orbital, as calculated in the same structure without that carrier.", "At a charge of 0, it has 5 Te at 3.19 to 3.86 Å and 3 Cd at 3.68 to 3.72 Å, where Cd had 4 Te at 2.82 Å, and lies 1.7 Å off the site, and one Te atom has moved 0.7 Å towards the defect's site. At a charge of +2, it has 6 Te at 3.42 to 3.66 Å and 4 Cd at 4.02 to 4.05 Å, where Cd had 4 Te at 2.82 Å, and lies 1.5 Å off the site, and 2 Te atoms have moved 1.3 to 1.4 Å away from the defect's site, and two Te have formed a bond of 3.27 Å.", "The defect's own relaxation in DD-RSH-CAM gained 0.07 eV at +2, 0.02 eV at +1 and 0.01 eV at 0.", "The following capture's numbers are only for information, and aren't settled, since one of its two states isn't counted as stable. At a charge of +2 the defect can capture an electron from the conduction-band bottom, which frees 1.70 eV. The atoms then move, by 10.8 amu^½ Å in mass-weighted distance, and give 0.84 eV to phonons, so the emission peaks at 0.86 eV. Of that relaxation, 0.05 eV is the correction for the cell's size, mostly for the ions' polarisation beyond it. The motion and its forces are only those within the cell. By the forces that set off that motion, the phonons' mean energy is 11 meV, and so the Huang–Rhys factor is 77. That makes the band 0.22 eV wide at half its height in the cold, and 0.49 eV at 300 K. The two states' parabolas cross 0.22 eV up, which is the classical barrier to capture without light. Any error in DD-RSH-CAM's gap passes into these energies. This capture is at the level (+2/+1), 0.26 eV above the valence-band top and 1.70 eV below the conduction-band bottom. That isn't among the levels above, since the state at a charge of +1 misses being stable by 0.08 eV where it comes nearest. In that state, with one unpaired electron and 81% of the atoms' spin on three Te, it has 6 Te at 3.27 to 3.95 Å, where Cd had 4 Te at 2.82 Å, and lies 1.3 Å off the site, and 2 Te atoms have moved 0.9 to 1.0 Å away from the defect's site.", "That near the valence-band top, and at so high a charge, (+2/0) may not lie in the gap at all, given the error of the correction for the cell's size.", "This Ba has no valence electron left to give once the defect's charge is 0, so at +2 the further holes are on the host's atoms."]}, "run_times": ["HSE06 single point, with a search for lower states, in our DFT code (54 atoms): 442 s on 8 vCPUs (AMD EPYC).", "HSE06 relaxation, with a search for lower states, in our DFT code, 5 runs (54 atoms): 151 to 1,578 s each on 8 vCPUs (AMD EPYC, Intel Xeon).", "HSE06 band edges of the host in our DFT code (2 atoms): 4 s on 16 vCPUs (AMD EPYC).", "DD-RSH-CAM single point, with a search for lower states, in our DFT code, 2 runs (54 atoms): 529 to 699 s each on 8 vCPUs (AMD EPYC, Intel Xeon).", "DD-RSH-CAM relaxation, with a search for lower states, in our DFT code, 5 runs (54 atoms): 184 to 3,464 s each on 8 vCPUs (AMD EPYC, Intel Xeon).", "DD-RSH-CAM band edges of the host in our DFT code (2 atoms): 7 s on 16 vCPUs (AMD EPYC).", "HSE06 single point of a reference in our DFT code, 2 runs (1 to 2 atoms): 9 to 17 s each on 8 vCPUs (AMD EPYC).", "r²SCAN+rVV10 single point, with a search for lower states, in our DFT code, 3 runs (54 atoms): 48 to 55 s each on 8 vCPUs (AMD EPYC).", "r²SCAN+rVV10 single point of a reference in our DFT code, 2 runs (1 to 2 atoms): 4 s each on 8 vCPUs (AMD EPYC)."]}